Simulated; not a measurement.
{"formula": "Ca3Ir2Zn3", "space_group": "Pnma", "property": "relaxed structure and formation energy", "method": {"name": "r²SCAN", "program": "our DFT code", "known_error": "On alloys and other crystals with few anions or none in our tests, it missed measured formation enthalpies by 0.05 eV per atom and volumes by 1.5% on average. Its competing phases and elements may have used any of our builds. Put on one zero, their energies agreed within 0.13 meV per atom in nine of ten, but about one magnetic run in fifty ended in another state."}, "notes": ["A learned potential took the relaxation's first steps, and DFT finished it. No distortion of lower symmetry was looked for, except any that an order of spins or orbitals brings, so the crystal may be unstable against one.", "The values with spin–orbit coupling rest on a further run, with no atom moved. All the others leave it out. In our tests on six compounds, our DFT code and VASP differed by 0.01 eV per atom on average in the coupling's effect on the formation energy.", "The hull is built from a list of measured and predicted phases of these elements, in the same method. Most of those were relaxed by a learned potential and then loosely by DFT, which in a few left the potential's cell as it was.", "In our tests the cohesive energies of 22 transition metals missed by 0.4 eV per atom on average, and a compound carries its elements' errors in proportion.", "The states at the Fermi level are averaged over about 0.1 eV.", "A label such as Ca1 counts that element's sites, in the structure's order.", "The formation energy is relative to fcc Ca, fcc Ir and hcp Zn.", "Our list of phases has no other structure of this formula, so none was compared."], "structure": {"cell": {"a": 7.851, "b": 15.211, "c": 5.683}, "sites": [["Ca", "4c", 0.1802, 0.25, 0.126], ["Ca", "8d", 0.0389, 0.1049, 0.6133], ["Ir", "8d", 0.1187, 0.6062, 0.8888], ["Zn", "4c", 0.3411, 0.25, 0.588], ["Zn", "8d", 0.173, 0.0369, 0.1096]], "relaxed_in": "r²SCAN", "before_relaxation": {"source": "a calculated one from the Alexandria database", "space_group": "Pnma", "cell": {"a": 7.872, "b": 15.46, "c": 5.711}, "sites": [["Ca", "4c", 0.1777, 0.25, 0.1303], ["Ca", "8d", 0.0373, 0.1053, 0.6126], ["Ir", "8d", 0.1191, 0.6078, 0.8892], ["Zn", "4c", 0.3394, 0.25, 0.597], ["Zn", "8d", 0.1735, 0.0362, 0.1073]]}}, "values": {"formation_energy_eV_per_atom": -0.441, "energy_above_hull_meV_per_atom": 31, "cohesive_energy_eV_per_atom": 3.56, "band_gap_eV": 0.0, "states_at_fermi_level_per_eV_per_atom": 0.42, "unenhanced_sommerfeld_coefficient_mJ_per_K2_per_mol_of_atoms": 0.98, "density_g_per_cm3": 6.86, "volume_Å3_per_atom": 21.21, "magnetic_order": "none", "formation_energy_with_spin_orbit_eV_per_atom": -0.426, "band_gap_with_spin_orbit_eV": 0.0, "states_at_fermi_level_with_spin_orbit_per_eV_per_atom": 0.42, "dimensions_of_bonding": 3, "is_polar": false, "nearest_neighbours_Å": {"Ir–Zn": 2.48, "Ca–Zn": 2.91, "Ca–Ir": 2.98}, "neighbours": {"Ca1": "5 Zn at 2.91 to 3.31 Å, 4 Ir (2 at 3.08 and 2 at 3.21 Å) and 6 Ca (2 at 3.71, 2 at 3.82 and 2 at 3.83 Å)", "Ca2": "3 Ir (1 at 2.98, 1 at 3.09 and 1 at 3.11 Å), 7 Zn at 3.13 to 3.31 Å and 4 Ca at 3.49 to 3.83 Å [1 more Ir at 3.63 Å]", "Ir": "4 Zn at 2.48 to 2.55 Å and 5 Ca at 2.98 to 3.21 Å", "Zn1": "2 Ir at 2.48 Å (123° apart) and 7 Ca at 2.91 to 3.31 Å", "Zn2": "3 Ir (1 at 2.51, 1 at 2.52 and 1 at 2.55 Å), 6 Ca at 3.13 to 3.31 Å and 3 Zn (1 at 3.19 and 2 at 3.29 Å)"}, "shortest_distances_of_other_pairs_Å": {"Ir–Ir": 3.94}, "lowest_mixture_of_other_formulas": [{"formula": "Ca4Ir3Zn3", "space_group": "Cm", "share_of_atoms": 0.625, "formation_energy_eV_per_atom": -0.494, "structure_is_from": "our own calculations"}, {"formula": "Ca2IrZn3", "space_group": "P6_3/mmc", "share_of_atoms": 0.375, "formation_energy_eV_per_atom": -0.436, "structure_is_from": "Alexandria"}], "energy_above_that_mixture_meV_per_atom": 31}, "notes_on_the_results": {"notes": ["No lower state came from starting with parallel or opposed spins."]}, "run_times": {"relaxation_and_ground_state": ["The learned potential PET-MAD, first guess at the structure, which DFT may not use (32 atoms): 16 s on 4 vCPUs (AMD EPYC).", "Our DFT code, r²SCAN single point, 13 runs: from 15 s (32 atoms, 48 k-points, light settings) to 1.9 min (64 atoms, 32 k-points, spin-polarised, light settings) on 16 vCPUs (Intel Xeon), summing to 11 min.", "Our DFT code, r²SCAN relaxation (32 atoms, 60 k-points, 5 steps): 35 s on 16 vCPUs (Intel Xeon).", "Our DFT code, r²SCAN single point with band energies (32 atoms, 72 k-points, bands at 84 k-points): 1.7 min on 16 vCPUs (Intel Xeon).", "Our DFT code, r²SCAN single point with density of states (32 atoms, 30 k-points, 240-point k-mesh for the density of states): 66 s on 16 vCPUs (Intel Xeon).", "Our DFT code, r²SCAN+SOC single point with density of states (32 atoms, 30 k-points, 240-point k-mesh for the density of states): 3.5 min on 16 vCPUs (Intel Xeon).", "Together these used 4.7 vCPU-hours."]}}